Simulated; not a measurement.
{"formula": "MnS", "space_group": "Fm-3m", "property": "relaxed structure and ground state", "method": {"name": "BLYP", "program": "dft", "in_general": "The crystal is relaxed with density functional theory in a plane-wave PAW code, using BLYP, a GGA functional, with spin. DFT starts from a learned potential's guess (PET-MAD or PET-OMat) where that lies near the starting structure, and from the starting structure too where the guess goes far. A few collinear magnetic orders are tried wherever a moment survives, and the relaxation keeps the starting symmetry unless such an order lowers it. All this is at 0 K, for perfectly ordered crystals, without zero-point energy, spin–orbit coupling, a Hubbard U or long-range dispersion forces."}, "structure": {"cell": {"a": 5.241}, "sites": [["Mn", "4a", 0, 0, 0], ["S", "4b", 0.5, 0.5, 0.5]], "relaxed_in": "BLYP", "starting_structure": "a measured one from the Crystallography Open Database", "before_relaxation": {"space_group": "Fm-3m", "cell": {"a": 5.224}, "sites": [["Mn", "4a", 0, 0, 0], ["S", "4b", 0.5, 0.5, 0.5]]}}, "values": {"volume_Å3_per_atom": 17.99, "density_g_per_cm3": 4.02, "formation_energy_eV_per_atom": -0.571, "band_gap_eV": 0.82, "least_direct_gap_eV": 1.14, "magnetic_order": "antiferromagnetic", "net_spin_moment_μB_per_formula_unit": 0.0, "largest_atomic_spin_moment_μB": 4.14}, "measured": ["Measured at an unlisted temperature: a = 5.224 Å (Wyckoff, Crystal Structures, volume 1, 1963; COD 9008675). The relaxed volume is 1.0% larger."], "notes_on_the_results": {"notes": ["Relaxed MnS: space group Fm-3m, 2 atoms in the primitive cell, 17.99 Å³ per atom, 4.02 g/cm³", "Neighbours: Mn has 6 S at 2.62 Å [MnS₆ octahedron]. S has 6 Mn at 2.62 Å. The shortest Mn–Mn distance is 3.71 Å.", "DFT ends in this structure both from the starting structure and from a learned potential's guess.", "Formation energy: −0.571 eV per atom, from α-Mn (space group I-43m, taken as ferrimagnetic, unlike the real metal) and orthorhombic S₈ (space group Fddd).", "Magnetism: antiferromagnetic, with no net moment. Spins are opposed in half of the Mn–Mn pairs at 3.71 Å and in all at 5.24 Å. The spins form alternating (111) layers, 3.0 Å apart. The pairs that S bridges at over 140° are Mn–S–Mn at 5.24 Å (180°), all opposed. The moments within atomic spheres, whose radii are about 0.4 of each atom's shortest bond and so grow with it, are Mn ±4.14 μB.", "This is the lowest state found from five collinear starts. On the structure relaxed from parallel spins, rougher runs with fewer k-points give the states these energies in meV per Mn, by the share of Mn–Mn pairs that are opposed: this order (half at 3.70 Å and all at 5.24 Å), −172; 2/3 at 3.70 Å and 1/3 at 5.24 Å, −94; 1/3 at 3.70 Å and 1/3 at 5.24 Å, −79; 2/3 at 3.70 Å and none at 5.24 Å, −43; parallel, 0. With each relaxed and with the full k-points, this state lies 167 meV per Mn below parallel spins. In the list, the states at −79, −43 and 0 are metals.", "This order strains the crystal by up to 0.3%, which is averaged out in the structure above.", "Band gap (BLYP): 0.82 eV, indirect. The least direct gap is 1.14 eV. That is in the zone of the magnetic cell, which is twice as large as the crystal's primitive cell and folds its bands."]}, "run_times": {"this_calculation": ["BLYP single point, 9 runs (spin-polarised): from 1 s (2 atoms, 6×6×6 k-mesh) to 13 s (8 atoms, 432 k-points, light settings) on 4 vCPUs, summing to 47 s.", "BLYP relaxation, 5 runs (spin-polarised): from 5 s (2 atoms, 1,024 k-points, 3 steps) to 11 s (2 atoms, 14×14×14 k-mesh, 7 steps) on 4 vCPUs, summing to 40 s.", "BLYP single point with band energies, 2 runs (4 atoms, 500 k-points, spin-polarised): 3 s (bands at 34 k-points) and 7 s (bands at 182 k-points) on 4 vCPUs (Intel Xeon).", "Together these used 6.5 vCPU-minutes."]}}